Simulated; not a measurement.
{"material": "GaN with La on 16.7% of the cation sites, stress-free", "series": ["GaN with 8 X on cation sites, in a cell of 48 formula units, stress-free: the element X changes", "Wurtzites with 8 La on cation sites, in a cell of 48 formula units, stress-free: the host changes", "GaN with n La on cation sites, in a cell of 48 formula units, stress-free: the number n changes"], "method": "Plane-wave PAW DFT in our DFT code, with static nuclei, in a neutral periodic cell of 48 formula units, Ga40La8N48. Structures were searched with the learned potential PET-MAD, which also proposed the steps, and relaxed on r²SCAN+rVV10's forces at the k-point (¼, ¼, ¼). Values in r²SCAN, PBEsol and LDA are each relaxed again in that functional, on its own lattice, and HSE06's are single points on the r²SCAN+rVV10 structures. Energies, gaps and charges are taken on four k-points that include Γ, after a search for lower electronic states, which also tries spin in the main method, and in the others if the gap is narrow. A gap is between the last filled and the first empty level there, a defect's included. The smooth cutoff is centred at 570 eV, or 510 eV in HSE06. The cell's size and c/a are free, and it keeps its hexagonal or cubic shape. The cations are in one fixed quasi-random arrangement. Coordinations are Hoppe's effective ones, with their weighted bond lengths. The layered structure is the wurtzite's own cell, relaxed with each column's mean buckling held at zero, so it needn't be a minimum. Rock salt and zinc blende have a quasi-random arrangement of their own. Two cells' levels are lined up by the mean electrostatic potential at their N atoms. There is no vibrational, surface or interface energy.", "known_errors": ["The checks against measurements give mean differences, for r²SCAN+rVV10 unless another method is named. Our marks were set beforehand. A value's is in brackets, and changes between compositions or stresses have to be within 50% of their size, with 80% going the right way.", "The lattice constant a, against AlScN and GaScN films: 0.8% off on 13 values (mark 1%); the changes are 31% off; 9 of 9 go the right way. This met our marks.", "The ratio c/a, against AlScN, AlBN, GaScN and ZnMgO films: 0.9% off on 20 values (mark 1.5%); the changes are 33% off; 12 of 12 go the right way. This met our marks.", "The HSE06 gap, against AlScN, AlBN, AlYN and ZnMgO films: 12% off on 13 values (mark 10%); the changes are 39% off; 7 of 8 go the right way. This missed our marks.", "The dopant's share past which rock salt is lower than wurtzite, against where it first appears in films: 33% off on 4 values (mark 25%). This missed our marks. It's 49% against 35 to 40% in AlScN, 37% against 58% in ZnMgO, and 19% against 30% in AlCrN.", "Other dopants weren't checked, nor the effects of vacancies or strain.", "VASP's r²SCAN+rVV10 differs by 1% on 7 energies (of 339 meV per formula unit on average).", "In undoped crystals, on 33 energies (of 350 meV per formula unit on average), the differences from the RPA are 3% for r²SCAN+rVV10, 5% for r²SCAN, 9% for PBEsol, 6% for LDA and 4% for HSE06.", "A doped cell's stress-free phases are searched twice, the second time harder. So a lower form may remain.", "Another quasi-random arrangement of the dopants changed 36 energies between phases by 5% on average, and 27 meV per formula unit at most."], "energy_over_the_wurtzite_phase_meV_per_formula_unit": {"layered hexagonal (held flat)": {"r²SCAN+rVV10": 402.9, "r²SCAN": 400.1, "PBEsol": 373.1, "LDA": 391.8, "HSE06": 399.6, "methods_agree_on_the_sign": "yes"}, "zinc blende": {"r²SCAN+rVV10": 39.2, "r²SCAN": 39.8, "PBEsol": 37.4, "LDA": 36.8, "HSE06": 45.9, "methods_agree_on_the_sign": "yes"}}, "lowest_of_these": {"r²SCAN+rVV10": "wurtzite", "r²SCAN": "wurtzite", "PBEsol": "wurtzite", "LDA": "wurtzite", "HSE06": "wurtzite"}, "changes": {"from": "GaN, stress-free", "the layered hexagonal (held flat) phase's energy over the wurtzite phase's, in meV per formula unit": {"r²SCAN+rVV10": -87.3, "r²SCAN": -95.3, "PBEsol": -95.0, "LDA": -95.2, "HSE06": -90.1, "methods_agree_on_the_sign": "yes"}, "the zinc blende phase's energy over the wurtzite phase's, in meV per formula unit": {"r²SCAN+rVV10": 25.5, "r²SCAN": 25.8, "PBEsol": 25.8, "LDA": 26.0, "HSE06": 27.0, "methods_agree_on_the_sign": "yes"}, "the wurtzite phase's gap, in eV": {"r²SCAN+rVV10": -0.71, "r²SCAN": -0.69, "PBEsol": -0.65, "LDA": -0.76, "HSE06": -0.73, "methods_agree_on_the_sign": "yes"}, "the wurtzite phase's last filled and first empty levels, in eV": {"HSE06": [0.01, -0.72]}}, "phases": {"wurtzite": {"search": "PET-MAD relaxed 51 starts, of which 51 kept this phase, and r²SCAN+rVV10 refined 2.", "r²SCAN+rVV10": {"a_A": 3.313, "c_A": 5.331, "c_over_a": 1.609, "mean_u": 0.38, "least_and_most_buckling_of_a_column_A": [0.17, 0.78], "volume_per_cation_site_A3": 25.34, "by_element": {"Ga": {"coordination": 3.9, "bond_A": 1.965, "bader_charge_e": 1.62}, "La": {"coordination": 4.0, "bond_A": 2.347, "bader_charge_e": 1.85}, "N": {"coordination": 3.5, "bond_A": 1.978, "bader_charge_e": -1.66}}}, "r²SCAN": {"a_A": 3.322, "c_A": 5.344}, "PBEsol": {"a_A": 3.316, "c_A": 5.329}, "LDA": {"a_A": 3.285, "c_A": 5.282}, "gap_eV": {"r²SCAN+rVV10": 1.66, "r²SCAN": 1.67, "PBEsol": 1.24, "LDA": 1.37, "HSE06": 2.53}}, "layered hexagonal (held flat)": {"r²SCAN+rVV10": {"a_A": 3.44, "c_A": 5.016, "c_over_a": 1.458, "mean_u": 0.5, "least_and_most_buckling_of_a_column_A": [0.0, 0.0], "volume_per_cation_site_A3": 25.7, "by_element": {"Ga": {"coordination": 3.5, "bond_A": 1.95, "bader_charge_e": 1.63}, "La": {"coordination": 4.4, "bond_A": 2.372, "bader_charge_e": 1.87}, "N": {"coordination": 3.1, "bond_A": 1.956, "bader_charge_e": -1.67}}}, "r²SCAN": {"a_A": 3.43, "c_A": 5.119}, "PBEsol": {"a_A": 3.449, "c_A": 4.971}, "LDA": {"a_A": 3.423, "c_A": 4.905}, "gap_eV": {"r²SCAN+rVV10": 1.49, "r²SCAN": 1.46, "PBEsol": 1.11, "LDA": 1.26, "HSE06": 2.31}, "last_filled_and_first_empty_levels'_shifts_from_the_wurtzite_phase_eV": {"HSE06": [0.05, -0.17]}}, "rock salt": {"search": "PET-MAD relaxed 27 starts, of which 0 kept this phase, and r²SCAN+rVV10 refined 2.", "not_found": "In r²SCAN+rVV10 it distorted past our own limit of 0.40 Å rms. It ended 0.79 Å rms from that lattice's sites. That end lies at +510.5 meV per formula unit from the wurtzite phase."}, "zinc blende": {"search": "PET-MAD relaxed 51 starts, of which 51 kept this phase, and r²SCAN+rVV10 refined 2.", "r²SCAN+rVV10": {"a_A": 4.66, "volume_per_cation_site_A3": 25.29, "by_element": {"Ga": {"coordination": 4.0, "bond_A": 1.965, "bader_charge_e": 1.62}, "La": {"coordination": 4.0, "bond_A": 2.343, "bader_charge_e": 1.83}, "N": {"coordination": 3.6, "bond_A": 1.978, "bader_charge_e": -1.65}}}, "r²SCAN": {"a_A": 4.672}, "PBEsol": {"a_A": 4.662}, "LDA": {"a_A": 4.619}, "gap_eV": {"r²SCAN+rVV10": 1.7, "r²SCAN": 1.71, "PBEsol": 1.28, "LDA": 1.41, "HSE06": 2.55}, "last_filled_and_first_empty_levels'_shifts_from_the_wurtzite_phase_eV": {"HSE06": [-0.07, -0.05]}}}, "r²SCAN+rVV10_structure_of_the_wurtzite_phase": {"cell_A": [[9.939, 0.0, 0.0], [0.0, 11.476, 0.0], [0.0, 0.0, 10.661]], "fractional_positions": {"Ga": "0.0026 0.0003 0.9979; 0.1597 0.2465 0.9954; 0.9945 0.1604 0.2437; 0.1617 0.4060 0.2416; 0.9910 0.9998 0.4987; 0.1498 0.2513 0.4940; 0.9950 0.1663 0.7474; 0.1626 0.4068 0.7534; 0.0109 0.5053 0.9944; 0.1577 0.7555 0.0039; 0.0049 0.6774 0.2477; 0.1558 0.9275 0.2454; 0.9935 0.5007 0.5094; 0.1499 0.7607 0.5029; 0.9945 0.6689 0.7498; 0.1519 0.9222 0.7559; 0.3262 0.9990 0.9999; 0.4970 0.2528 0.0067; 0.3263 0.1772 0.2420; 0.5106 0.3971 0.2457; 0.5081 0.2436 0.4890; 0.3256 0.1558 0.7524; 0.3281 0.4887 0.0165; 0.4950 0.7523 0.9976; 0.5028 0.9292 0.2538; 0.5120 0.7557 0.5164; 0.5001 0.9204 0.7521; 0.8311 0.2540 0.9881; 0.6715 0.1581 0.2561; 0.6771 0.9950 0.4997; 0.8329 0.2491 0.5083; 0.6677 0.1594 0.7379; 0.8439 0.4213 0.7532; 0.6650 0.5016 0.0013; 0.8476 0.7508 0.9944; 0.8438 0.9199 0.2562; 0.6785 0.5008 0.5161; 0.8357 0.7481 0.5103; 0.6791 0.6748 0.7557; 0.8431 0.9143 0.7451", "La": "0.3324 0.0088 0.4935; 0.5155 0.3908 0.7549; 0.3251 0.6717 0.2434; 0.3284 0.4853 0.4775; 0.3239 0.6737 0.7518; 0.6702 0.0054 0.9971; 0.8502 0.4098 0.2530; 0.6696 0.6800 0.2525", "N": "0.9967 0.0046 0.1831; 0.1533 0.2452 0.1796; 0.9908 0.1623 0.4340; 0.1193 0.4030 0.4207; 0.9965 0.0070 0.6842; 0.1607 0.2430 0.6850; 0.9956 0.1648 0.9326; 0.1660 0.4102 0.9396; 0.0365 0.5229 0.1738; 0.1452 0.7742 0.1815; 0.9953 0.6627 0.4370; 0.1370 0.9133 0.4260; 0.0076 0.5018 0.6949; 0.1306 0.7697 0.6828; 0.0061 0.6656 0.9326; 0.1636 0.9187 0.9418; 0.3293 0.0088 0.1964; 0.5060 0.2336 0.1884; 0.3266 0.2090 0.4207; 0.5408 0.4024 0.4349; 0.3232 0.9912 0.7110; 0.4919 0.2015 0.6643; 0.3312 0.1678 0.9405; 0.4942 0.4184 0.9674; 0.3368 0.4632 0.2031; 0.4959 0.7850 0.1713; 0.3313 0.6953 0.4799; 0.5270 0.9068 0.4352; 0.3195 0.4793 0.6921; 0.5274 0.7637 0.6958; 0.3259 0.6586 0.9840; 0.4742 0.9077 0.9309; 0.6744 0.9968 0.2147; 0.8278 0.2215 0.1698; 0.6749 0.1607 0.4411; 0.8342 0.4148 0.4718; 0.6745 0.9956 0.6940; 0.8312 0.2520 0.6923; 0.6582 0.2010 0.9160; 0.8399 0.4224 0.9444; 0.6525 0.4903 0.1793; 0.8593 0.7668 0.1760; 0.6698 0.6631 0.4702; 0.8359 0.9098 0.4429; 0.6921 0.5147 0.6990; 0.8381 0.7525 0.6925; 0.6697 0.6708 0.9465; 0.8602 0.9062 0.9256"}}, "run_times": ["one phase's search with PET-MAD, and its r²SCAN+rVV10 relaxations in our DFT code, 3 runs (96 atoms): 172 to 826 s each on 4 vCPUs (AMD EPYC).", "one phase's search with PET-MAD, and its r²SCAN+rVV10 relaxations in our DFT code, 3 runs (96 atoms): 126 to 740 s each on 8 vCPUs (AMD EPYC).", "one route's r²SCAN+rVV10 relaxations and elastic bands in our DFT code, with starts and steps from PET-MAD (96 atoms): 1,221 s on 4 vCPUs (AMD EPYC).", "r²SCAN+rVV10 single points in our DFT code, with a search for lower electronic states and Bader charges (96 atoms): 667 s on 8 vCPUs (AMD EPYC).", "the phases, bands and saddle relaxed again in r²SCAN, in our DFT code, with steps from PET-MAD (96 atoms): 1,176 s on 4 vCPUs (AMD EPYC).", "r²SCAN single points in our DFT code, with a search for lower electronic states (96 atoms): 95 s on 8 vCPUs (AMD EPYC).", "the phases, bands and saddle relaxed again in PBEsol, in our DFT code, with steps from PET-MAD (96 atoms): 839 s on 4 vCPUs (AMD EPYC).", "PBEsol single points in our DFT code, with a search for lower electronic states (96 atoms): 73 s on 8 vCPUs (AMD EPYC).", "the phases, bands and saddle relaxed again in LDA, in our DFT code, with steps from PET-MAD (96 atoms): 872 s on 4 vCPUs (AMD EPYC).", "LDA single points in our DFT code, with a search for lower electronic states (96 atoms): 79 s on 8 vCPUs (AMD EPYC).", "HSE06 single points in our DFT code, with a search for lower electronic states (96 atoms): 44 s on one H100."]}